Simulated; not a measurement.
{"formula": "Nb3Co5", "space_group": "Cmmm", "property": "optical response and colour of a metal", "method": {"name": "r²SCAN", "program": "dft", "known_error": "In our tests on 21 metals, its reflectance near 633 nm missed the measured one by 4 percentage points in the median, but by 19 to 28 in copper, TiN and AuAl₂, and in an earlier test by 38 in VN."}, "notes": ["The spectrum is that of independent particles, without local fields or spin–orbit coupling. The free electrons' damping isn't calculated, but taken as 0.1 eV. The transitions between bands are smeared by 0.1 eV, and their lifetimes, which would smooth peaks and dips, are left out.", "A reflectance is a flat surface's at normal incidence, and the colour is that of its mirror reflection in daylight. They and ε are means over polarisations. The film is free-standing and has that mean ε, and the sunlight is AM1.5G. The sphere is far smaller than the wavelength, and a value for a range is a mean over photon energy. The dip is the lowest clear local minimum from 390 to 750 nm, and its place is only rough.", "These are the figures of the magnetic order that is given, and can change much with that order. The plasma energy and colour can be far off if the moments are false. Its magnetic order, with its orbitals, has less symmetry than the structure, and so adds to any difference between polarisations. Domains, or warmth, would average that part out.", "The lowest plasmon is taken as the first energy at which ε₁ rises through zero with an ε₂ under 2, or under 5 if that zero is sharp. The strongest peak of energy loss can lie far higher. Over 8 eV ε₁ often grazes zero, so the plasmon can be many eV wide, and another zero could have counted. Its energy hasn't been tested against measurement.", "The remaining notes are on the crystal's structure and ground state.", "r²SCAN puts the magnetic metals Cr, Fe and Co too low in energy beside many of their compounds, so one that has been made can seem unstable, most of all where that element is among its competing phases.", "r²SCAN can give a metal moments that are too large, or that the real one lacks, and can choose the wrong order."], "caution": "The crystal's structure or ground state is in some doubt; see the notes after the results.", "values": {"unscreened_plasma_energy_of_free_electrons_eV": 2.99, "least_unscreened_plasma_energy_over_polarisations_eV": 2.82, "polarisation_of_plasmon_and_onset": "along b", "lowest_plasmon_eV": 17.34, "interband_onset_eV": null, "reflectance_percent": {"450 nm": 55, "550 nm": 54, "633 nm": 56, "650 nm": 56}, "permittivity_at_633_nm": {"ε1": 9.0, "ε2": 29}, "dip_in_reflectance": {"wavelength_nm": 560, "reflectance_percent": 54}, "interband_ε2": {"0.5 eV": 51, "0.75 eV": 42, "1 eV": 36, "1.25 eV": 31, "1.5 eV": 31, "2 eV": 29, "3 eV": 27, "5 eV": 11}, "colour_CIELAB": {"L*": 79, "a*": 1, "b*": -1, "C*": 2}, "sunlight_absorbed_by_an_opaque_piece_percent": 43, "daylight_through_a_10_nm_film_percent": 16, "width_of_hyperbolic_range_eV": 0.0, "absorption_of_a_small_sphere_in_water_um2_per_um3": {"400 to 700 nm": 8.4, "700 to 1350 nm": 3.5}, "mean_interband_ε2_from_800_to_2500_nm": 37}, "structure": {"cell": {"a": 6.392, "b": 7.974, "c": 4.251}, "sites": [["Nb", "2a", 0, 0, 0], ["Nb", "4j", 0, 0.2905, 0.5], ["Co", "2b", 0.5, 0, 0], ["Co", "4e", 0.25, 0.25, 0], ["Co", "4h", 0.2084, 0, 0.5]], "relaxed_in": "r²SCAN", "starting_structure": "a guess, made by putting other elements into a known structure and scaling its cell"}, "ground_state": {"method": "r²SCAN", "program": "dft", "energy_above_hull_meV_per_atom": 65, "magnetic_order": "ferrimagnetic", "kind_of_order_is_decided_in_this_method": false}, "notes_on_the_results": {"notes": ["The free electrons' plasma energy is 2.99 eV (2.8 along a, 3.3 along b and 2.9 along c). The plasmon is given for light polarised along b, where the crystal conducts best. That polarisation's ε₁ first rises through zero at 0.53 eV, but with an ε₂ of 49 that is too damped to count as a plasmon. The lowest zero that is sharp, or has little loss, is the plasmon at 17.34 eV.", "For light polarised along b, the ε₂ of the transitions between bands is already over 1 at 0.3 eV, the lowest energy that is looked at, so no onset is given. A clear window, in which it stays under 1 just above the plasmon, is looked for only where the plasmon lies under 5 eV.", "At 633 nm, depending on the polarisation, it reflects 54% along a, 59% along b and 54% along c, a contrast of 5 points.", "The absorption of a small sphere of it in water has no strong, clear peak between 0.5 and 5 eV, but rises to 44 μm² per μm³ by 5 eV. The sphere's plasmon needs ε₁ near −3.5 and a small ε₂.", "From 3.06 eV to 3.41 eV, ε₁ is negative for one polarisation and positive for another, and that is the widest of several such stretches. But to count as hyperbolic it has to be larger in size than ε₂ in both, and no such range is 0.05 eV wide. Within that stretch it comes nearest at 3.31 eV, where ε is −0.68 + 24i along a, −2.1 + 25i along b and 2.6 + 29i along c.", "The remaining notes are on the crystal's structure and ground state.", "The crystal's relaxation moved far from the starting structure.", "The magnetic order is undecided, since the lowest states are too close to rank with confidence.", "In its magnetic order, a distortion shifts atoms by up to 0.04 Å, which is averaged out in the structure that is given."]}, "run_times": {"this_property": ["r²SCAN single point with independent-particle optics (8 atoms, 768 k-points, 384-point k-mesh for the optics, 141 bands, k·p interpolation between the k-points, spin-polarised): 84 s on 16 vCPUs (AMD EPYC)."]}}